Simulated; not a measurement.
{"material": "amorphous SiO₂/largely crystalline HfO₂ with an oxide layer of 50% Al and 50% Mg, at 3.6×10¹⁴ cations/cm²", "family": "thinner and thicker dipole layers between amorphous silica and largely crystalline hafnia", "design": {"dopant": "Mg", "codopant": "Al", "share": 50, "cations": 4}, "added_cations_1e14_per_cm2": {"Al": 1.81, "Mg": 1.81}, "method": "Learned potentials made this structure. NEP89 quenched the two films, and PET-MAD relaxed them, and then, with every mass set to 25 u, melted the middle of the stack at 5000 K, held it at 3200 K for 4.5 ps, cooled it to 1400 K in 9 ps and then to 100 K, and relaxed it. r²SCAN at 500 eV (PAW, Γ point, dipole correction) then relaxed it for up to 12 steps, towards 0.12 eV/Å. Atoms tagged 0 stayed where the potentials put them, and those tagged 2 moved as one body. The undoped stacks' and crystalline oxides' values were calculated beforehand in the DFT code, with the same PAW files. A threshold shift is the vacuum step of a blank, which is the same stack with a layer of HfO₂, less this stack's. The blank's layer has as many cations as this one. What HSE06 adds to the blank is taken from a blank with eight. No cell was tested for whether bonds still join the silica to the hafnia.", "check_against_measurements": "At this dose the method failed its check. With La, Al and Y, mean shifts from the blank were 0.165 V off, where predicting no shift gives 0.166, though the three came out in the measured order. From the stack with no layer, which wasn't the check's zero, they were 0.05 V off. The measured values were interpolated or scaled from other doses, and the other elements and quantities are unchecked at this one. Measured with Al alone, in other stacks: +40 mV for each 10¹⁴/cm² (Suarez-Segovia et al., IEEE Electron Device Letters), and +0.12 V for 0.56 nm of its oxide (Zheng et al., IEEE Transactions on Electron Devices, 2022). Measured with Mg alone, in other stacks: −0.2 V (Ritzenthaler et al., ICICDT 2015) and −0.5 V (Sato et al., VLSI Symposium 2008), both at unknown doses.", "limits": "There is no silicon channel, gate metal or fixed charge, and the layer was put at the interface by hand. The potentials have no explicit long-range electrostatics. PET-MAD's energies favour large dipoles more than r²SCAN's do, so it probably exaggerates differences between layers. The slab's free faces can set its gap. The melt's height is fixed by an assumed volume for each oxide, which the added thickness mostly repeats.", "note": "This is one small glass. Its step scatters from glass to glass by 0.6 to 1.2 V, depending on the layer, so only the mean of many is a prediction. A state's shares are as the DFT code divides it among the atoms, and another division would give other shares.", "zero_of_the_shifts": "The blank only adds HfO₂ to HfO₂, which should shift nothing, yet its vacuum step lies 0.21 ± 0.05 V from that of the stack with no layer, for an unknown cause. So the zero of these shifts is unsure by about that much, and those from the blank were mostly more negative than the measured ones. This layer's mean shift is negative from the blank and positive from the stack with no layer, so the calculation doesn't show which way it moves a threshold.", "threshold_shift_of_all_cells_V": {"mean": -0.054, "standard_error": 0.075, "cells": 126, "mean_from_the_stack_with_no_layer": 0.156}, "r2SCAN": {"vacuum_step_hafnia_less_silica_eV": -0.499, "slab_gap_eV": 3.781, "highest_filled_state_shares": {"O": 0.93, "Si": 0.0, "Hf": 0.01, "Mg": 0.0, "Al": 0.06}, "lowest_empty_state_shares": {"O": 0.64, "Si": 0.25, "Hf": 0.08, "Mg": 0.03, "Al": 0.0}, "threshold_shift_V": -0.947, "largest_force_left_eV_per_angstrom": 0.075, "dopants": {"Al": {"effective_coordination_number": 4.18, "oxygen_bond_angstrom": 1.809, "share_of_its_oxygens_on_Si": 0.0, "share_of_its_oxygens_on_Hf": 0.86}, "Mg": {"effective_coordination_number": 4.08, "oxygen_bond_angstrom": 1.975, "share_of_its_oxygens_on_Si": 0.22, "share_of_its_oxygens_on_Hf": 0.78}}, "Si_O_Si_bridges": 46, "oxygens_on_one_Si": 4, "O_O_bonds": 0}, "structure_from_the_learned_potentials": {"cell_angstrom": [10.5, 10.5, 28.0], "elements": "O Si O O O O Si O O O Si O O Si O O Si Si Si O O Si O O O Si Si O Si O O O Si O O Si Si O O Si O Si O Si O O O O Si Si O O Si O O Si O O Si O O O O O O O Si O O O Si O O O Hf O O O O O Hf O O Hf O O Hf O O O Hf O O O Hf O O O Hf O Hf O O O O O O O O O O O Hf O O Hf Hf Hf O O Hf O O Hf Hf Hf Hf Hf Hf Hf O O O Hf Hf Hf O O O O O O Hf O Mg Mg Al Al O O O O O", "tags": "010010001011001101110100101100110100100110001000000100100001011101101111112212221112112212212112212111222112122222112122222121222111111121111212111111111", "positions_angstrom": [[7.891, 5.193, 6.633], [9.348, 1.766, 10.692], [6.822, 0.282, 8.363], [1.609, 0.13, 8.313], [1.774, 2.124, 10.56], [0.536, 1.276, 6.192], [8.693, 3.921, 7.297], [8.406, 7.182, 8.334], [3.602, 8.77, 12.27], [0.491, 7.145, 8.226], [8.778, 4.66, 10.416], [7.821, 1.688, 10.181], [2.058, 3.404, 5.683], [9.74, 7.282, 9.273], [9.609, 6.09, 10.428], [7.08, 8.912, 10.204], [4.563, 2.6, 8.571], [2.321, 7.861, 11.743], [3.521, 5.477, 13.252], [7.239, 4.86, 10.942], [5.439, 8.671, 8.066], [9.977, 9.328, 11.522], [3.94, 5.146, 5.544], [1.858, 6.798, 5.953], [2.533, 4.925, 9.839], [4.308, 0.776, 6.243], [5.939, 5.773, 11.362], [0.95, 8.75, 12.014], [6.03, 9.64, 9.216], [7.02, 7.79, 6.16], [5.977, 9.552, 12.477], [4.016, 0.851, 12.418], [7.302, 1.797, 8.629], [9.876, 8.724, 10.008], [4.41, 7.724, 5.798], [0.564, 7.515, 6.63], [7.125, 8.594, 11.795], [9.622, 7.086, 6.002], [4.414, 2.258, 5.494], [2.756, 3.551, 10.653], [9.875, 0.495, 11.62], [1.221, 1.483, 9.116], [6.127, 2.892, 8.669], [3.434, 6.524, 6.28], [4.949, 5.162, 12.494], [3.928, 3.719, 7.617], [5.436, 10.142, 5.886], [4.317, 1.161, 7.834], [8.194, 6.815, 6.754], [3.628, 3.622, 6.028], [8.135, 2.38, 7.345], [2.38, 6.421, 12.491], [0.884, 2.815, 6.612], [3.536, 6.479, 7.89], [10.134, 1.451, 9.315], [1.424, 10.497, 6.691], [8.848, 4.271, 8.858], [2.868, 0.084, 5.955], [5.616, 8.594, 6.449], [9.486, 3.348, 11.194], [0.703, 9.109, 6.373], [6.608, 7.09, 12.034], [2.757, 3.804, 12.235], [4.798, 10.119, 10.163], [10.112, 3.799, 6.524], [4.071, 2.812, 10.073], [3.423, 6.26, 9.479], [1.507, 2.741, 8.128], [4.942, 6.113, 10.103], [8.647, 8.805, 12.312], [4.568, 10.06, 11.767], [2.641, 7.526, 10.178], [3.13, 8.716, 18.754], [4.864, 0.525, 16.957], [10.11, 0.578, 20.976], [8.362, 9.962, 20.69], [10.076, 0.747, 18.802], [6.61, 9.64, 22.501], [8.361, 7.238, 20.497], [8.358, 1.989, 20.49], [2.059, 3.217, 15.707], [4.335, 8.216, 16.547], [5.435, 3.175, 16.644], [4.859, 8.492, 22.079], [10.216, 6.132, 18.793], [6.306, 9.37, 15.123], [1.359, 8.494, 22.082], [1.359, 4.716, 20.692], [2.964, 9.843, 14.984], [4.859, 9.963, 20.687], [8.359, 3.24, 22.076], [8.334, 3.459, 16.884], [8.36, 4.713, 20.69], [1.296, 5.042, 16.316], [8.435, 7.307, 18.37], [3.111, 1.947, 22.446], [3.114, 7.198, 22.454], [1.731, 1.688, 14.409], [6.61, 5.827, 20.981], [3.104, 0.976, 18.927], [4.524, 8.75, 14.608], [1.393, 0.262, 17.039], [4.857, 4.715, 20.691], [6.606, 7.199, 22.449], [6.609, 1.948, 22.444], [2.984, 6.211, 18.533], [2.921, 2.906, 17.425], [4.856, 7.24, 20.494], [8.389, 5.947, 16.933], [4.857, 1.989, 20.49], [10.106, 1.946, 22.449], [1.359, 9.964, 20.689], [3.109, 0.578, 20.975], [1.356, 7.242, 20.5], [10.322, 9.932, 15.278], [8.361, 2.078, 18.394], [8.361, 8.492, 22.08], [3.086, 6.201, 16.186], [3.108, 9.64, 22.502], [1.356, 1.991, 20.492], [4.858, 3.24, 22.076], [10.111, 9.638, 22.505], [10.107, 7.196, 22.458], [1.449, 7.713, 18.432], [10.109, 5.83, 20.984], [10.021, 4.576, 17.312], [1.358, 3.242, 22.078], [6.611, 0.576, 20.974], [3.108, 5.83, 20.983], [6.63, 10.127, 16.899], [9.952, 8.635, 17.949], [10.118, 3.35, 18.86], [6.627, 3.346, 18.856], [6.617, 4.59, 17.317], [4.849, 7.356, 18.357], [4.884, 2.095, 18.233], [6.609, 4.388, 22.504], [4.961, 5.829, 16.961], [1.757, 7.604, 16.511], [0.386, 2.703, 16.611], [6.608, 6.111, 18.892], [10.109, 4.387, 22.506], [1.284, 1.896, 18.385], [3.107, 4.388, 22.506], [3.242, 9.984, 17.266], [2.494, 1.869, 12.684], [1.388, 0.094, 15.177], [10.043, 10.186, 17.001], [6.624, 0.829, 18.794], [6.745, 8.495, 18.038], [3.119, 4.621, 14.598], [8.415, 0.529, 16.933], [4.002, 6.789, 14.326]]}, "structure_after_r2SCAN": {"cell_angstrom": [10.5, 10.5, 28.0], "elements": "O Si O O O O Si O O O Si O O Si O O Si Si Si O O Si O O O Si Si O Si O O O Si O O Si Si O O Si O Si O Si O O O O Si Si O O Si O O Si O O Si O O O O O O O Si O O O Si O O O Hf O O O O O Hf O O Hf O O Hf O O O Hf O O O Hf O O O Hf O Hf O O O O O O O O O O O Hf O O Hf Hf Hf O O Hf O O Hf Hf Hf Hf Hf Hf Hf O O O Hf Hf Hf O O O O O O Hf O Mg Mg Al Al O O O O O", "tags": "010010001011001101110100101100110100100110001000000100100001011101101111112212221112112212212112212111222112122222112122222121222111111121111212111111111", "positions_angstrom": [[7.891, 5.193, 6.633], [9.352, 1.758, 10.697], [6.822, 0.282, 8.363], [1.609, 0.13, 8.313], [1.778, 2.118, 10.549], [0.536, 1.276, 6.192], [8.693, 3.921, 7.297], [8.406, 7.182, 8.334], [3.627, 8.74, 12.264], [0.491, 7.145, 8.226], [8.779, 4.657, 10.419], [7.829, 1.697, 10.173], [2.058, 3.404, 5.683], [9.74, 7.282, 9.273], [9.61, 6.09, 10.422], [7.092, 8.905, 10.188], [4.563, 2.6, 8.571], [2.344, 7.835, 11.749], [3.524, 5.44, 13.282], [7.241, 4.854, 10.94], [5.439, 8.671, 8.066], [9.991, 9.308, 11.52], [3.94, 5.146, 5.544], [1.858, 6.798, 5.953], [2.536, 4.902, 9.83], [4.308, 0.776, 6.243], [5.934, 5.756, 11.365], [0.966, 8.723, 11.997], [6.03, 9.64, 9.216], [7.02, 7.79, 6.16], [6.014, 9.564, 12.463], [4.024, 0.838, 12.407], [7.302, 1.797, 8.629], [9.887, 8.725, 9.996], [4.41, 7.724, 5.798], [0.564, 7.515, 6.63], [7.132, 8.585, 11.782], [9.622, 7.086, 6.002], [4.414, 2.258, 5.494], [2.757, 3.528, 10.654], [9.867, 0.474, 11.611], [1.221, 1.483, 9.116], [6.127, 2.892, 8.669], [3.434, 6.524, 6.28], [4.95, 5.141, 12.499], [3.928, 3.719, 7.617], [5.436, 10.142, 5.886], [4.317, 1.161, 7.834], [8.194, 6.815, 6.754], [3.628, 3.622, 6.028], [8.135, 2.38, 7.345], [2.395, 6.394, 12.498], [0.884, 2.815, 6.612], [3.536, 6.479, 7.89], [10.135, 1.445, 9.314], [1.424, 10.497, 6.691], [8.848, 4.271, 8.858], [2.868, 0.084, 5.955], [5.616, 8.594, 6.449], [9.492, 3.345, 11.185], [0.703, 9.109, 6.373], [6.593, 7.087, 12.015], [2.766, 3.787, 12.232], [4.805, 10.105, 10.172], [10.112, 3.799, 6.524], [4.078, 2.804, 10.073], [3.428, 6.238, 9.481], [1.507, 2.741, 8.128], [4.95, 6.08, 10.09], [8.662, 8.76, 12.292], [4.587, 10.038, 11.785], [2.653, 7.504, 10.179], [3.152, 8.552, 18.833], [4.881, 0.372, 17.018], [10.129, 0.409, 21.025], [8.381, 9.792, 20.738], [10.101, 0.599, 18.838], [6.629, 9.47, 22.55], [8.38, 7.069, 20.546], [8.377, 1.819, 20.539], [2.108, 3.14, 15.8], [4.327, 8.089, 16.599], [5.425, 3.039, 16.693], [4.878, 8.323, 22.127], [10.238, 5.993, 18.837], [6.316, 9.269, 15.157], [1.378, 8.325, 22.131], [1.378, 4.546, 20.741], [2.986, 9.78, 15.019], [4.878, 9.794, 20.736], [8.378, 3.07, 22.125], [8.352, 3.312, 16.954], [8.379, 4.544, 20.739], [1.319, 4.937, 16.383], [8.448, 7.159, 18.424], [3.13, 1.778, 22.494], [3.133, 7.029, 22.503], [1.786, 1.628, 14.487], [6.628, 5.658, 21.03], [3.122, 0.814, 18.97], [4.527, 8.666, 14.693], [1.417, 0.134, 17.096], [4.876, 4.545, 20.74], [6.625, 7.03, 22.498], [6.628, 1.778, 22.493], [2.982, 6.069, 18.508], [2.944, 2.8, 17.529], [4.875, 7.07, 20.543], [8.407, 5.807, 16.988], [4.876, 1.819, 20.539], [10.125, 1.777, 22.498], [1.378, 9.794, 20.738], [3.128, 0.409, 21.024], [1.375, 7.072, 20.548], [10.35, 9.873, 15.305], [8.374, 1.928, 18.452], [8.38, 8.322, 22.129], [3.089, 6.113, 16.247], [3.127, 9.471, 22.551], [1.375, 1.822, 20.541], [4.877, 3.07, 22.125], [10.13, 9.469, 22.554], [10.126, 7.027, 22.507], [1.454, 7.576, 18.491], [10.128, 5.66, 21.033], [10.033, 4.439, 17.368], [1.377, 3.072, 22.127], [6.63, 0.407, 21.023], [3.127, 5.66, 21.032], [6.656, 10.001, 16.947], [9.953, 8.497, 17.984], [10.138, 3.209, 18.911], [6.627, 3.196, 18.906], [6.63, 4.438, 17.371], [4.881, 7.216, 18.407], [4.891, 1.946, 18.289], [6.628, 4.218, 22.552], [4.994, 5.717, 16.994], [1.77, 7.524, 16.566], [0.434, 2.59, 16.662], [6.628, 5.963, 18.939], [10.128, 4.217, 22.555], [1.304, 1.764, 18.447], [3.126, 4.218, 22.554], [3.253, 9.84, 17.355], [2.566, 1.893, 12.786], [1.418, 0.028, 15.238], [10.066, 10.055, 17.045], [6.648, 0.67, 18.837], [6.754, 8.34, 18.044], [3.102, 4.545, 14.599], [8.439, 0.398, 16.978], [4.006, 6.72, 14.352]]}, "run_times": ["melt and quench of 2 cells with the learned potential PET-MAD, 64 runs (153 atoms): 1,910 to 5,342 s each on 4 vCPUs (AMD EPYC, Intel Xeon).", "r²SCAN relaxation, 128 runs (153 atoms): 105 to 599 s each on 16 vCPUs (AMD EPYC, Intel Xeon).", "HSE06 single point, 3 runs (153 atoms): 315 to 392 s each on 16 vCPUs (AMD EPYC)."]}